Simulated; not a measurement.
{"formula": "K2Si2O5", "space_group": "Cc", "property": "elastic stiffness", "method": {"name": "r²SCAN, from the stresses under strains of about 1% with the atoms relaxed, at 0 K", "program": "dft", "known_error": "In our tests of r²SCAN on semiconductors and insulators without moments, the bulk modulus was typically 6% from the measured one (167 crystals), and the shear modulus 4%, mostly too high (57)."}, "notes": ["The constants are the independent ones, in Voigt's notation, with x along a and y in the plane of a and b.", "The first three moduli are a polycrystal's, as Hill's means of Reuss's and Voigt's bounds, and they give the sound speeds and the Debye temperature. The hydrostatic bulk modulus is a single crystal's, in the limit of zero pressure. The minimum conductivity is Cahill's estimate of what vibrations alone would carry in the same solid fully disordered, at high temperature, and isn't the crystal's.", "An elastically stable crystal can still have unstable vibrations.", "The remaining notes are on the crystal's structure and ground state.", "The gap in r²SCAN is typically 20 to 30% too narrow, by our tests."], "values": {"bulk_modulus_GPa": 41.3, "shear_modulus_GPa": 30.5, "young_modulus_GPa": 73.4, "poisson_ratio": 0.2, "elastically_stable": true, "elastic_constants_GPa": {"C11": 50.5, "C12": 25.8, "C13": 17.2, "C22": 101, "C23": 26.7, "C33": 108, "C44": 33.9, "C55": 28.4, "C66": 33.1, "C15": 5.0, "C25": 4.6, "C35": 3.2, "C46": 5.5}, "density_g_per_cm3": 2.58, "hydrostatic_bulk_modulus_GPa": 38.2, "bulk_modulus_bounds_GPa": [38.2, 44.3], "shear_modulus_bounds_GPa": [29.2, 31.7], "universal_anisotropy_index": 0.59, "bulk_over_shear_modulus": 1.35, "young_moduli_along_x_y_z_GPa": [42.4, 84.2, 98.8], "linear_compressibilities_along_x_y_z_per_TPa": [16.0, 4.52, 5.7], "longitudinal_sound_speed_km_per_s": 5.63, "transverse_sound_speed_km_per_s": 3.44, "mean_sound_speed_km_per_s": 3.79, "debye_temperature_K": 455, "minimum_lattice_thermal_conductivity_W_per_m_K": 1.1}, "measured": ["Measured on K2Si2O5 (amorphous): Young's modulus 48.9 GPa.", "Measured on K2Si2O5 (orthorhombic): density 2.46 g/cm³.", "Measured on K2Si2O5 (phase not stated): density 2.456 g/cm³ (298 K).", "Measured on K2Si2O5 (amorphous): shear modulus 18 GPa."], "structure": {"cell": {"a": 16.445, "b": 11.258, "c": 9.958, "beta": 116.19}, "sites": [["K", "4a", 0, 0.015, 0], ["K", "4a", 0.0221, 0.2366, 0.7626], ["K", "4a", 0.0611, 0.4768, 0.9441], ["K", "4a", 0.1587, 0.2236, 0.6012], ["K", "4a", 0.3106, 0.2318, -0.0035], ["K", "4a", 0.363, 0.2413, 0.4082], ["Si", "4a", 0.1046, 0.2713, 0.2158], ["Si", "4a", 0.2007, 0.0269, 0.3541], ["Si", "4a", 0.2205, 0.4839, 0.8026], ["Si", "4a", 0.3284, 0.0175, 0.7001], ["Si", "4a", 0.3416, 0.4823, 0.6433], ["Si", "4a", 0.446, 0.2525, 0.8028], ["O", "4a", 0.0404, 0.298, 0.3023], ["O", "4a", 0.047, 0.2432, 0.0455], ["O", "4a", 0.1199, 0.058, 0.7625], ["O", "4a", 0.1614, 0.3804, 0.8191], ["O", "4a", 0.1658, 0.3915, 0.2402], ["O", "4a", 0.1791, 0.1705, 0.3202], ["O", "4a", 0.2374, 0.015, 0.5372], ["O", "4a", 0.2557, 0.4411, 0.677], ["O", "4a", 0.2907, 0.0039, 0.828], ["O", "4a", 0.3086, 0.4815, 0.4605], ["O", "4a", 0.3647, 0.1558, 0.7126], ["O", "4a", 0.3818, 0.3959, 0.22], ["O", "4a", 0.4004, 0.0818, 0.2235], ["O", "4a", 0.4155, 0.3716, 0.6954], ["O", "4a", 0.4641, 0.2762, 0.9689]], "relaxed_in": "r²SCAN", "starting_structure": "a measured one from the Crystallography Open Database"}, "ground_state": {"method": "r²SCAN", "program": "dft", "energy_above_hull_meV_per_atom": 0, "magnetic_order": "none"}, "run_times": {"this_property": ["r²SCAN relaxation in a fixed cell for the elastic constants, 9 runs (54 atoms, 24 k-points): from 64 s to 2.8 min (both of those: 6 steps) on 16 vCPUs, summing to 16 min."]}}